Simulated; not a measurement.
{"formula": "C9H13ClN2O2", "space_group": "P-1", "property": "Bader charges", "method": {"name": "r²SCAN+rVV10, with Bader's analysis of the density", "program": "our DFT code", "known_error": "In our tests on over 100 crystals, our DFT code's and VASP's mean charges of an element differed by 0.01 e in the median, and by about 0.3 e at most, in perchlorates, where our DFT code's match a calculation with all the electrons."}, "notes": ["Sites are numbered by element in the order of the structure's list, and are given only where an element's atoms differ by 0.05 e or more.", "A Bader charge is not an oxidation state: in a salt it's usually smaller, and in an alloy it also counts how the atoms share the space.", "Our own script averages the atoms' charges, and gives any maximum of the density on a bond between two like atoms of a non-metal or metalloid to those atoms."], "caution": "The crystal's structure or ground state is in some doubt; see the notes after the results.", "structure": {"cell": {"a": 6.57, "b": 8.468, "c": 9.714, "alpha": 104.99, "beta": 100.01, "gamma": 99.15}, "sites": [["C", "2i", 0.1243, 0.2777, 0.274], ["C", "2i", 0.1532, 0.2254, 0.3975], ["C", "2i", 0.1658, 0.4471, 0.2816], ["C", "2i", 0.2255, 0.3462, 0.5353], ["C", "2i", 0.2401, 0.5725, 0.4152], ["C", "2i", 0.254, 0.3031, 0.6672], ["C", "2i", 0.2704, 0.5189, 0.544], ["C", "2i", 0.3221, 0.4243, 0.8], ["C", "2i", 0.3672, 0.5916, 0.8027], ["H", "2i", 0.0663, 0.1866, 0.1673], ["H", "2i", 0.1204, 0.0936, 0.3905], ["H", "2i", 0.1445, 0.1204, 0.9343], ["H", "2i", 0.1382, 0.4837, 0.1819], ["H", "2i", 0.2214, 0.1718, 0.6617], ["H", "2i", 0.2432, 0.7653, 0.3263], ["H", "2i", 0.2488, -0.0008, 0.0045], ["H", "2i", 0.3191, 0.8294, 0.5163], ["H", "2i", 0.34, 0.3924, 0.9017], ["H", "2i", 0.3564, 0.0063, 0.8053], ["H", "2i", 0.38, 0.7618, 0.6906], ["H", "2i", 0.4246, 0.6949, 0.9023], ["H", "2i", 0.431, 0.9766, 0.2422], ["O", "2i", 0.2787, 0.0844, 0.9549], ["O", "2i", 0.4209, 0.9637, 0.7212], ["N", "2i", 0.283, 0.7361, 0.4211], ["N", "2i", 0.3418, 0.633, 0.679], ["Cl", "2i", 0.147, 0.8072, 0.1055]], "relaxed_in": "r²SCAN+rVV10", "starting_structure": "a measured one from the Crystallography Open Database"}, "values": {"mean_charges_e": {"C": 0.16, "H": 0.35, "O": -1.25, "N": -1.35, "Cl": -0.76}, "charges_of_unlike_sites_e": {"C1": -0.03, "C2": -0.03, "C3": -0.03, "C4": 0.02, "C5": 0.54, "C6": -0.01, "C7": 0.45, "C8": 0.03, "C9": 0.52, "H1": 0.08, "H2": 0.05, "H3": 0.6, "H4": 0.08, "H5": 0.1, "H6": 0.47, "H7": 0.6, "H8": 0.48, "H9": 0.09, "H10": 0.64, "H11": 0.55, "H12": 0.16, "H13": 0.6, "N1": -1.31, "N2": -1.38}, "mean_basin_volumes_Å3": {"C": 10.1, "H": 4.3, "O": 19.1, "N": 14.7, "Cl": 34.7}}, "ground_state": {"method": "r²SCAN+rVV10", "program": "our DFT code", "energy_above_hull_meV_per_atom": 134, "magnetic_order": "none"}, "notes_on_the_results": {"notes": ["The remaining notes are on the crystal's structure and ground state.", "Its volume ends 5% smaller than in the measured structure from which it began. The calculation leaves out thermal and zero-point expansion.", "In our tests on crystals of molecules, so narrow a gap in r²SCAN+rVV10 was typically 25 to 40% narrower than HSE06's, which may itself be too narrow."]}, "run_times": {"this_property": ["Our DFT code, r²SCAN+rVV10 single point with Bader charges (54 atoms, 96 k-points): 35 s on 16 vCPUs (Intel Xeon)."]}}